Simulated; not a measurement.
{"formula": "Ti4Rh3Cu4", "space_group": "Immm", "property": "relaxed structure and formation energy", "method": {"name": "r²SCAN", "program": "dft", "known_error": "On alloys and other crystals with few anions or none in our tests, it missed measured formation enthalpies by 0.05 eV per atom and volumes by 1.5% on average. Its competing phases and elements may have used any of our builds. Put on one zero, their energies agreed within 0.13 meV per atom in nine of ten, but about one magnetic run in fifty ended in another state."}, "notes": ["A learned potential took the relaxation's first steps, and DFT finished it. No distortion of lower symmetry was looked for, except any that an order of spins or orbitals brings, so the crystal may be unstable against one.", "The hull is built from a list of measured and predicted phases of these elements, in the same method. Most of those were relaxed by a learned potential and then loosely by DFT, which in a few left the potential's cell as it was.", "In our tests the cohesive energies of 22 transition metals missed by 0.4 eV per atom on average, and a compound carries its elements' errors in proportion.", "The states at the Fermi level are averaged over about 0.1 eV.", "A label such as Ti1 counts that element's sites, in the structure's order.", "The formation energy is relative to ω-Ti (lower in r²SCAN than its usual form), fcc Rh and fcc Cu.", "Our list of phases has no other structure of this formula, so none was compared."], "caution": "Some of these results are doubtful; see the notes after them.", "structure": {"cell": {"a": 2.941, "b": 3.417, "c": 30.14}, "sites": [["Ti", "4i", 0, 0, 0.182], ["Ti", "4i", 0, 0, 0.4504], ["Rh", "2a", 0, 0, 0], ["Rh", "4i", 0, 0, 0.3608], ["Cu", "4i", 0, 0, 0.0925], ["Cu", "4i", 0, 0, 0.2694]], "relaxed_in": "r²SCAN", "before_relaxation": {"source": "a calculated one from the Alexandria database", "space_group": "Immm", "cell": {"a": 2.955, "b": 3.468, "c": 30.342}, "sites": [["Ti", "4i", 0, 0, 0.1818], ["Ti", "4i", 0, 0, 0.4506], ["Rh", "2a", 0, 0, 0], ["Rh", "4i", 0, 0, 0.3609], ["Cu", "4i", 0, 0, 0.0922], ["Cu", "4i", 0, 0, 0.2696]]}}, "values": {"formation_energy_eV_per_atom": -0.46, "energy_above_hull_meV_per_atom": 25, "cohesive_energy_eV_per_atom": 5.06, "band_gap_eV": 0.0, "states_at_fermi_level_per_eV_per_atom": 0.59, "unenhanced_sommerfeld_coefficient_mJ_per_K2_per_mol_of_atoms": 1.38, "density_g_per_cm3": 8.27, "volume_Å3_per_atom": 13.77, "magnetic_order": "antiferromagnetic", "kind_of_order_is_decided_in_this_method": true, "net_moment_μB_per_formula_unit": 0.0, "dimensions_of_bonding": 3, "is_polar": false, "nearest_neighbours_Å": {"Cu–Cu": 2.54, "Ti–Cu": 2.6, "Ti–Rh": 2.6}, "neighbours": {"Ti1": "4 Rh at 2.60 Å, 6 Cu (1 at 2.63, 4 at 2.69 and 1 at 2.70 Å) and 2 Ti at 2.94 Å [cuboctahedron]", "Ti2": "4 Cu at 2.60 Å, 5 Rh (1 at 2.70 and 4 at 2.71 Å) and 3 Ti (2 at 2.94 and 1 at 2.99 Å)", "Rh1": "8 Ti at 2.71 Å, 2 Cu at 2.79 Å and 2 Rh at 2.94 Å [cuboctahedron]", "Rh2": "5 Ti (4 at 2.60 and 1 at 2.70 Å), 5 Cu (4 at 2.66 and 1 at 2.75 Å) and 2 Rh at 2.94 Å [cuboctahedron]", "Cu1": "5 Ti (4 at 2.60 and 1 at 2.70 Å), 5 Rh (4 at 2.66 and 1 at 2.79 Å) and 2 Cu at 2.94 Å [cuboctahedron]", "Cu2": "6 Cu (4 at 2.54 and 2 at 2.94 Å), 5 Ti (1 at 2.63 and 4 at 2.69 Å) and 1 Rh at 2.75 Å [cuboctahedron]"}, "lowest_mixture_of_other_formulas": [{"formula": "TiRh", "space_group": "Cmcm", "share_of_atoms": 0.545, "formation_energy_eV_per_atom": -0.814, "structure_is_by_analogy": true}, {"formula": "TiCu4", "space_group": "Pnma", "share_of_atoms": 0.455, "formation_energy_eV_per_atom": -0.091, "structure_is_from": "the Materials Project"}], "energy_above_that_mixture_meV_per_atom": 25}, "notes_on_the_results": {"notes": ["Only some starts reach its moments, and DFT often gives such a metal moments that the real one lacks, so this one's may not be real."]}, "run_times": {"relaxation_and_ground_state": ["The learned potential PET-MAD, first guess at the structure, which DFT may not use (11 atoms): 9 s on 4 vCPUs (Intel Xeon).", "r²SCAN single point, 10 runs (11 atoms): from 13 s (240 k-points, light settings) to 38 s (648 k-points) on 4 vCPUs (AMD EPYC), summing to 4.2 min.", "r²SCAN single point, 9 runs (22 atoms, spin-polarised): from 25 s (120 k-points, light settings) to 60 s (324 k-points) on 16 vCPUs (AMD EPYC), summing to 5.1 min.", "r²SCAN relaxation, 2 runs: 19 s (11 atoms, 288 k-points, 7 steps) and 2.4 min (22 atoms, 324 k-points, spin-polarised, 4 steps) on 16 vCPUs (AMD EPYC).", "r²SCAN single point with band energies (22 atoms, 324 k-points, bands at 214 k-points, spin-polarised): 2.1 min on 16 vCPUs (AMD EPYC).", "Together these used 2.9 vCPU-hours."]}}